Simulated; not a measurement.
{"series": "Responses to fields and strains: GaN with n Ca on cation sites and n Ti on cation sites, in a cell of 48 formula units, as a film at 0% strain", "what_changes": "the number n", "about": "These values are gathered from the members' own records, and the series may have further members that aren't given here. A pair of members is compared in the methods that have both. The methods disagree on it if two put it in opposite orders, each by more than any stated margin, and it's otherwise too close to tell if one is within that margin. Signs are counted likewise. A percentage is null where the mean size is within the margin. Agreement between methods doesn't show that they're right.", "quantities": [{"quantity": "the wurtzite phase's static permittivity along c", "methods_and_checks": ["DFT, for one domain at 0 K, from structures that the learned potential PET-MAD proposed. Each functional has its own relaxations. Against measurements, the static permittivity of stress-free cells in r²SCAN+rVV10 had errors of +0 to +1% (2 values) in GaN."], "members": [{"member": "n = 0 (Ga48N48)", "r²SCAN+rVV10": 10.54, "r²SCAN": 10.63, "PBEsol": 11.19, "LDA": 10.7}, {"member": "n = 4 (Ga40Ca4Ti4N48)", "r²SCAN+rVV10": 13.01, "r²SCAN": 13.14, "PBEsol": 13.94, "LDA": 13.39}, {"member": "n = 8 (Ga32Ca8Ti8N48)", "r²SCAN+rVV10": 13.84, "r²SCAN": 14.1, "PBEsol": 14.77, "LDA": 14.23}], "agreement": {"margin": 0.05, "all methods": {"on_each_member's_sign": {"agree": 3, "disagree": 0}, "on_each_pair's_order": {"agree": 3, "disagree": 0}}, "r²SCAN against r²SCAN+rVV10": {"on_each_member's_sign": {"agree": 3, "disagree": 0}, "on_each_pair's_order": {"agree": 3, "disagree": 0}, "mean_difference": 0.16, "mean_absolute_difference_as_percent_of_the_mean_size": 1.3, "mean_absolute_difference_in_changes_between_members_as_percent_of_their_mean_size": 5.2}, "PBEsol against r²SCAN+rVV10": {"on_each_member's_sign": {"agree": 3, "disagree": 0}, "on_each_pair's_order": {"agree": 3, "disagree": 0}, "mean_difference": 0.837, "mean_absolute_difference_as_percent_of_the_mean_size": 6.7, "mean_absolute_difference_in_changes_between_members_as_percent_of_their_mean_size": 8.5}, "LDA against r²SCAN+rVV10": {"on_each_member's_sign": {"agree": 3, "disagree": 0}, "on_each_pair's_order": {"agree": 3, "disagree": 0}, "mean_difference": 0.31, "mean_absolute_difference_as_percent_of_the_mean_size": 2.5, "mean_absolute_difference_in_changes_between_members_as_percent_of_their_mean_size": 7.0}}}, {"quantity": "the wurtzite phase's e33, in C/m²", "methods_and_checks": ["DFT, for one domain at 0 K, from structures that the learned potential PET-MAD proposed. Each functional has its own relaxations. This quantity wasn't checked against measurements in GaN."], "members": [{"member": "n = 0 (Ga48N48)", "r²SCAN+rVV10": 0.79, "r²SCAN": 0.73, "PBEsol": 0.75, "LDA": 0.81}, {"member": "n = 4 (Ga40Ca4Ti4N48)", "r²SCAN+rVV10": 1.14, "r²SCAN": 1.09, "PBEsol": 1.15, "LDA": 1.19}, {"member": "n = 8 (Ga32Ca8Ti8N48)", "r²SCAN+rVV10": 1.16, "r²SCAN": 1.05, "PBEsol": 1.15, "LDA": 1.28}], "agreement": {"margin": 0.015, "all methods": {"on_each_member's_sign": {"agree": 3, "disagree": 0}, "on_each_pair's_order": {"agree": 2, "disagree": 1}}, "r²SCAN against r²SCAN+rVV10": {"on_each_member's_sign": {"agree": 3, "disagree": 0}, "on_each_pair's_order": {"agree": 2, "disagree": 1}, "mean_difference": -0.0733, "mean_absolute_difference_as_percent_of_the_mean_size": 7.1, "mean_absolute_difference_in_changes_between_members_as_percent_of_their_mean_size": 16.2}, "PBEsol against r²SCAN+rVV10": {"on_each_member's_sign": {"agree": 3, "disagree": 0}, "on_each_pair's_order": {"agree": 2, "disagree": 0, "too_close_to_tell": 1}, "mean_difference": -0.0133, "mean_absolute_difference_as_percent_of_the_mean_size": 1.9, "mean_absolute_difference_in_changes_between_members_as_percent_of_their_mean_size": 13.5}, "LDA against r²SCAN+rVV10": {"on_each_member's_sign": {"agree": 3, "disagree": 0}, "on_each_pair's_order": {"agree": 3, "disagree": 0}, "mean_difference": 0.0633, "mean_absolute_difference_as_percent_of_the_mean_size": 6.1, "mean_absolute_difference_in_changes_between_members_as_percent_of_their_mean_size": 27.0}}}, {"quantity": "the wurtzite phase's d33 with its plane clamped, in pm/V", "methods_and_checks": ["DFT, for one domain at 0 K, from structures that the learned potential PET-MAD proposed. Each functional has its own relaxations. This quantity wasn't checked against measurements in GaN."], "members": [{"member": "n = 0 (Ga48N48)", "r²SCAN+rVV10": 1.96, "r²SCAN": 1.82, "PBEsol": 1.96, "LDA": 1.98}, {"member": "n = 4 (Ga40Ca4Ti4N48)", "r²SCAN+rVV10": 3.72, "r²SCAN": 3.6, "PBEsol": 3.99, "LDA": 3.87}, {"member": "n = 8 (Ga32Ca8Ti8N48)", "r²SCAN+rVV10": 4.81, "r²SCAN": 4.37, "PBEsol": 5.06, "LDA": 5.3}], "agreement": {"margin": 0.05, "all methods": {"on_each_member's_sign": {"agree": 3, "disagree": 0}, "on_each_pair's_order": {"agree": 3, "disagree": 0}}, "r²SCAN against r²SCAN+rVV10": {"on_each_member's_sign": {"agree": 3, "disagree": 0}, "on_each_pair's_order": {"agree": 3, "disagree": 0}, "mean_difference": -0.233, "mean_absolute_difference_as_percent_of_the_mean_size": 6.7, "mean_absolute_difference_in_changes_between_members_as_percent_of_their_mean_size": 11.2}, "PBEsol against r²SCAN+rVV10": {"on_each_member's_sign": {"agree": 3, "disagree": 0}, "on_each_pair's_order": {"agree": 3, "disagree": 0}, "mean_difference": 0.173, "mean_absolute_difference_as_percent_of_the_mean_size": 5.0, "mean_absolute_difference_in_changes_between_members_as_percent_of_their_mean_size": 9.5}, "LDA against r²SCAN+rVV10": {"on_each_member's_sign": {"agree": 3, "disagree": 0}, "on_each_pair's_order": {"agree": 3, "disagree": 0}, "mean_difference": 0.22, "mean_absolute_difference_as_percent_of_the_mean_size": 6.3, "mean_absolute_difference_in_changes_between_members_as_percent_of_their_mean_size": 16.5}}}, {"quantity": "the wurtzite phase's thickness coupling kt², in %", "methods_and_checks": ["DFT, for one domain at 0 K, from structures that the learned potential PET-MAD proposed. Each functional has its own relaxations. This quantity wasn't checked against measurements in GaN."], "members": [{"member": "n = 0 (Ga48N48)", "r²SCAN+rVV10": 1.6, "r²SCAN": 1.4, "PBEsol": 1.5, "LDA": 1.7}, {"member": "n = 4 (Ga40Ca4Ti4N48)", "r²SCAN+rVV10": 3.6, "r²SCAN": 3.3, "PBEsol": 3.6, "LDA": 3.8}, {"member": "n = 8 (Ga32Ca8Ti8N48)", "r²SCAN+rVV10": 4.4, "r²SCAN": 3.5, "PBEsol": 4.3, "LDA": 5.1}], "agreement": {"margin": 0.15, "all methods": {"on_each_member's_sign": {"agree": 3, "disagree": 0}, "on_each_pair's_order": {"agree": 3, "disagree": 0}}, "r²SCAN against r²SCAN+rVV10": {"on_each_member's_sign": {"agree": 3, "disagree": 0}, "on_each_pair's_order": {"agree": 3, "disagree": 0}, "mean_difference": -0.467, "mean_absolute_difference_as_percent_of_the_mean_size": 14.6, "mean_absolute_difference_in_changes_between_members_as_percent_of_their_mean_size": 25.0}, "PBEsol against r²SCAN+rVV10": {"on_each_member's_sign": {"agree": 3, "disagree": 0}, "on_each_pair's_order": {"agree": 3, "disagree": 0}, "mean_difference": -0.0667, "mean_absolute_difference_as_percent_of_the_mean_size": 2.1, "mean_absolute_difference_in_changes_between_members_as_percent_of_their_mean_size": 3.6}, "LDA against r²SCAN+rVV10": {"on_each_member's_sign": {"agree": 3, "disagree": 0}, "on_each_pair's_order": {"agree": 3, "disagree": 0}, "mean_difference": 0.333, "mean_absolute_difference_as_percent_of_the_mean_size": 10.4, "mean_absolute_difference_in_changes_between_members_as_percent_of_their_mean_size": 21.4}}}, {"quantity": "the wurtzite phase's C33, in GPa", "methods_and_checks": ["DFT, for one domain at 0 K, from structures that the learned potential PET-MAD proposed. Each functional has its own relaxations. Against measurements, the stiffness of stress-free cells in r²SCAN+rVV10 had errors of −2 to +5% (5 values) in GaN."], "members": [{"member": "n = 0 (Ga48N48)", "r²SCAN+rVV10": 404.0, "r²SCAN": 399.0, "PBEsol": 382.0, "LDA": 409.0}, {"member": "n = 4 (Ga40Ca4Ti4N48)", "r²SCAN+rVV10": 307.0, "r²SCAN": 303.0, "PBEsol": 288.0, "LDA": 309.0}, {"member": "n = 8 (Ga32Ca8Ti8N48)", "r²SCAN+rVV10": 242.0, "r²SCAN": 240.0, "PBEsol": 228.0, "LDA": 241.0}], "agreement": {"margin": 1.5, "all methods": {"on_each_member's_sign": {"agree": 3, "disagree": 0}, "on_each_pair's_order": {"agree": 3, "disagree": 0}}, "r²SCAN against r²SCAN+rVV10": {"on_each_member's_sign": {"agree": 3, "disagree": 0}, "on_each_pair's_order": {"agree": 3, "disagree": 0}, "mean_difference": -3.67, "mean_absolute_difference_as_percent_of_the_mean_size": 1.2, "mean_absolute_difference_in_changes_between_members_as_percent_of_their_mean_size": 1.9}, "PBEsol against r²SCAN+rVV10": {"on_each_member's_sign": {"agree": 3, "disagree": 0}, "on_each_pair's_order": {"agree": 3, "disagree": 0}, "mean_difference": -18.3, "mean_absolute_difference_as_percent_of_the_mean_size": 5.8, "mean_absolute_difference_in_changes_between_members_as_percent_of_their_mean_size": 4.9}, "LDA against r²SCAN+rVV10": {"on_each_member's_sign": {"agree": 3, "disagree": 0}, "on_each_pair's_order": {"agree": 3, "disagree": 0}, "mean_difference": 2.0, "mean_absolute_difference_as_percent_of_the_mean_size": 0.8, "mean_absolute_difference_in_changes_between_members_as_percent_of_their_mean_size": 3.7}}}]}